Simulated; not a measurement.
{"formula": "YSi", "space_group": "Cmcm", "property": "pair of antisites", "of": {"defect": "Si and Y on each other's sites", "ends_as": "another defect, in which an exchanged atom lies far from the site that it was given", "charge": 0}, "method": {"name": "r²SCAN supercell, relaxed in a fixed cell", "program": "dft", "known_error": "It wasn't checked against measurement; in seven tests a larger cell changed it by up to 0.34 eV, and may change it by more where the two atoms aren't neighbours or leave their sites."}, "notes": ["Two nearby atoms of unlike elements, from among Si and Y, were exchanged in a supercell of 48 atoms that repeats every 10.6 Å, and all atoms were relaxed in the fixed cell."], "structure": {"cell": {"a": 4.287, "b": 10.561, "c": 3.84}, "sites": [["Y", "4c", 0, 0.1404, 0.25], ["Si", "4c", 0, 0.4244, 0.25]], "relaxed_in": "r²SCAN", "starting_structure": "a calculated one from the Materials Project"}, "values": {"energy_to_exchange_two_nearby_atoms_eV": 5.03}, "ground_state": {"method": "r²SCAN", "program": "dft", "energy_above_hull_meV_per_atom": 0, "magnetic_order": "none"}, "notes_on_the_results": {"notes": ["The cheapest pair that stays exchanged is Si–Y (2.96 Å), whose exchange takes 5.03 eV.", "The exchanged Y ends 1.3 Å from the site that it was given, so the energy is that of what the swap turns into, and not of a plain pair of antisites. The distances that shorten by 0.4 Å or more, to under 3.6 Å, are 1 Si–Y from 3.69 to 2.75 Å, 2 Si–Y from 3.69 to 3.21 Å, 2 Si–Y from 3.84 to 3.26 Å, 1 Si–Y from 4.29 to 3.31 Å and 1 Si–Si from 3.00 to 2.46 Å. Besides, 1 Si and 1 Y move by 1.1 to 1.3 Å.", "A learned potential (PET-OMat) gave DFT its first guesses, and found no other low minimum by pushing the atoms around this pair, leaving aside any in which it goes back. Also relaxed: Si–Y (3.00 Å), 1.07 eV higher. Si–Y (3.13 Å) doesn't count, since in that potential one of the two atoms goes back to its own site."]}, "run_times": {"this_property": ["The learned potential PET-OMat, relaxations of a supercell with an antisite pair (48 atoms, 3 defect positions): 28 s on 16 vCPUs (Intel Xeon).", "r²SCAN relaxation in a fixed cell, 3 runs (48 atoms, 16 k-points): from 86 s (5 steps) to 3.9 min (6 steps) on 16 vCPUs, summing to 7.2 min.", "r²SCAN single point, 2 runs (4 atoms): 3 s (192 k-points) and 14 s (1,728 k-points) on 4 vCPUs.", "r²SCAN single point (48 atoms, 144 k-points): 3.6 min on 16 vCPUs (AMD EPYC).", "Together these used 3.0 vCPU-hours.", "Its runs, timed or not, include those on the perfect crystal."]}}